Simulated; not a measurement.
{"formula": "NaMgF3", "space_group": "Pnma", "property": "the bulk modulus, at the volume where the RPA's energy is least", "method": {"name": "a repeat of the RPA on the bulk modulus, starting from the crystal as relaxed in r²SCAN", "program": "our DFT code", "as_run": ["Only the RPA's energies were repeated. The cells and the curve's shape are the same in both results."], "by_quantity": ["bulk modulus: RPA"], "the_first_calculation_in_general": "Exact exchange plus correlation in the random-phase approximation (RPA), on r²SCAN's orbitals, at five volumes, without vibrations. The ground state's own method gives the curve's shape. Against measurements listed by Goldzak et al. (2022) and Levämäki et al. (2014), it missed on average by 2% for seven simple insulators, 4% for ten nonmagnetic transition metals and 7% for five soft metals. r²SCAN missed by 3, 8 and 6%. VASP gives the exchange and correlation energies, or our DFT code for a soft metal, and in a check the other repeats them. Our own scripts choose the cells, combine and extrapolate the runs, and fit the curve.", "caveats": ["The error is judged from the energies' scatter and their changes with the settings, and from the error of the volume, on which a modulus depends steeply. It leaves out the RPA's own error."]}, "notes": ["The error is judged from the energies' scatter and their changes with the settings, and from the error of the volume, on which a modulus depends steeply. It leaves out the RPA's own error. The calculations went as far as 18 k-points.", "Only the RPA's energies were repeated. The cells and the curve's shape are the same in both results."], "structure": {"cell": {"a": 5.483, "b": 7.623, "c": 5.319}, "sites": [["Na", "4c", 0.0524, 0.25, 0.486], ["Mg", "4a", 0, 0, 0], ["F", "4c", 0.469, 0.25, 0.5951], ["F", "8d", 0.204, 0.5498, 0.7011]], "relaxed_in": "r²SCAN", "starting_structure": "a measured one from the Crystallography Open Database"}, "values": {"bulk_modulus_by_the_RPA_in_GPa": 78}, "notes_on_the_results": {"notes": ["Our DFT code calculated the energy by the RPA, with exact exchange, on r²SCAN's orbitals, at 9.10, 10.06, 11.12, 12.29 and 13.58 Å³ per atom. The cell's shape changes as it does under a slight pressure in r²SCAN. At each volume, r²SCAN relaxed the atoms.", "Bulk modulus by the RPA: 78 ± 4 GPa, at zero pressure and without vibrations. That is at 11.09 Å³ per atom, where its energy is least.", "From the same cells r²SCAN gives 78 GPa, at its own 11.12 Å³ per atom.", "At those volumes the RPA's energy lies 124, 29, 0, 25 and 93 meV per atom above the lowest of them, and r²SCAN's figures are 126, 29, 0, 25 and 92.", "r²SCAN's curve is scaled and tilted to fit the RPA's energies, which scatter about it by 0.7 meV per atom. The symmetry is kept, so nothing here tests whether the crystal is stable."], "on_the_method": {"uncertainty_of_the_calculation": {"bulk modulus": "3.7 GPa"}}}, "run_times": {"this_calculation": ["Our DFT code, r²SCAN single point, 6 runs (20 atoms, 4×4×4 k-mesh, 1,100 eV cutoff): 21 to 34 s each on 4 vCPUs (AMD EPYC), summing to 2.8 min.", "Our DFT code, RPA@r²SCAN total energy with its ground state, 5 runs (20 atoms, 2×2×2 k-mesh, 400 eV response cutoff): from 39 min (1,169 empty bands) to 2.0 h (1,428 empty bands) on 32 vCPUs, summing to 6.9 h.", "Our DFT code, RPA@r²SCAN total energy at reduced cutoffs with its ground state, 10 runs (20 atoms, 200 eV response cutoff): from 20 min (18 k-points, 457 empty bands) to 61 min (2×2×2 k-mesh, 413 empty bands) on 32 vCPUs, summing to 5.6 h.", "Together these used 399 vCPU-hours."]}}